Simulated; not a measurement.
{"formula": "Ti2Ni9Zn", "space_group": "P4/mmm", "property": "electric field gradients and quadrupole couplings", "method": {"name": "r²SCAN", "program": "our DFT code", "known_error": "In our tests on 74 crystals, none a known magnet or with a U, 83 quadrupole couplings lay typically 10% from the measured ones, but small ones can be far off, and in four salts with nearly degenerate d orbitals Fe's Mössbauer splittings were mostly 1.6 to 3 times too large."}, "notes": ["The gradients are for atoms at rest. Vzz is the tensor's principal value of largest size. A coupling is the size of eQVzz/h, for the isotope's tabulated quadrupole moment Q (Stone, IAEA, INDC(NDS)-0833, 2021). A site's number counts its element's sites in the structure's order.", "The gradient at Ni1, Ni2, Ni3 and Ni4 is less sure than the known error says. In our repeats of gradients over 0.3 × 10²¹ V/m² that passed our other checks, our DFT code's and VASP's sizes differed by over a quarter at 17 of 48 sites of Ni and 12 of 44 of Ir, against 4% of all others.", "The gradients are those of the magnetic state, whose order, uneven filling of the orbitals or slight distortion can give a site a gradient or an asymmetry that the structure's symmetry forbids. Where it makes a site's atoms differ, the largest is given. An NQR line leaves out the hyperfine field of that order, which would split it.", "The remaining notes are on the crystal's structure and ground state.", "r²SCAN can give a metal moments that are too large, or that the real one lacks, and can choose the wrong order."], "caution": "Some of these results are doubtful; see the notes after them.", "structure": {"cell": {"a": 3.564, "c": 10.631}, "sites": [["Ti", "2g", 0, 0, 0.329], ["Ni", "1c", 0.5, 0.5, 0], ["Ni", "2e", 0, 0.5, 0.5], ["Ni", "2h", 0.5, 0.5, 0.3326], ["Ni", "4i", 0, 0.5, 0.1644], ["Zn", "1a", 0, 0, 0]], "relaxed_in": "r²SCAN", "starting_structure": "a calculated one from the Alexandria database"}, "values": {"sites": {"Ti": {"Vzz_1e21_V_per_m2": 0.12, "asymmetry": 0.0, "isotope": "49Ti", "quadrupole_coupling_size_MHz": 0.713, "highest_NQR_line_MHz": 0.153}, "Ni1": {"Vzz_1e21_V_per_m2": 2.13, "asymmetry": 0.0, "isotope": "61Ni", "quadrupole_coupling_size_MHz": 8.33, "highest_NQR_line_MHz": 4.17}, "Ni2": {"Vzz_1e21_V_per_m2": -2.55, "asymmetry": 0.07, "isotope": "61Ni", "quadrupole_coupling_size_MHz": 9.99, "highest_NQR_line_MHz": 5.0}, "Ni3": {"Vzz_1e21_V_per_m2": -3.75, "asymmetry": 0.0, "isotope": "61Ni", "quadrupole_coupling_size_MHz": 14.7, "highest_NQR_line_MHz": 7.35}, "Ni4": {"Vzz_1e21_V_per_m2": -1.65, "asymmetry": 0.42, "isotope": "61Ni", "quadrupole_coupling_size_MHz": 6.47, "highest_NQR_line_MHz": 3.33}, "Zn": {"Vzz_1e21_V_per_m2": 0.19, "asymmetry": 0.0, "Vzz_axis": "along c", "isotope": "67Zn", "quadrupole_coupling_size_MHz": 0.575, "highest_NQR_line_MHz": 0.172}}}, "ground_state": {"method": "r²SCAN", "program": "our DFT code", "energy_above_hull_meV_per_atom": 0, "magnetic_order": "ferromagnetic", "kind_of_order_is_decided_in_this_method": false}, "notes_on_the_results": {"notes": ["At Zn, a coarser mesh of k-points changes the gradient by 15%.", "At Ti, Ni1, Ni2, Ni3 and Ni4, a coarser mesh of k-points may change the gradient by up to a quarter, or by 0.04 × 10²¹ V/m² where it is small.", "The remaining notes are on the crystal's structure and ground state.", "The magnetic order is undecided, since the lowest states are too close to rank with confidence."]}, "run_times": {"this_property": ["Our DFT code, r²SCAN single point with electric field gradients, 2 runs (12 atoms, spin-polarised): 42 s (726 k-points) and 95 s (1,296 k-points) on 16 vCPUs."]}}